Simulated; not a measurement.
{"material": "amorphous Hf₀.₆Ti₀.₄O₂ on monolayer MoSe₂", "family": "amorphous insulators on monolayer channels", "design": {"channel": "MoSe2", "host": "Hf", "guest": "Ti", "share": 0.4, "nitrogen": 0}, "what": "one periodic stack of amorphous Hf₀.₆Ti₀.₄O₂ and monolayer MoSe₂, with two interfaces", "formula": "Hf24Mo12Ti16H8O84Se24", "method": "A stack is periodic, with one perfect trigonal prismatic sheet of 12 formula units between the two faces of a film of the insulator. The film was melted and quenched alone by the learned potential PET-MAD, with every mass set to 25 u, and four hydrogens on each face, which extra anions balance (two H₂O in an oxide). Restraints kept it within 21 Å, the anions apart, and each hydrogen on an anion near its face. That potential, with D3's dispersion, laid the sheet on the film and set the stack's height. Then r²SCAN+rVV10 relaxed its atoms for up to about eight steps at Γ, and r²SCAN at one other k-point lined up the sheet and the film's middle by the potentials at their atoms. The insulator's edges are medians over 6 cells of the glass alone, which PET-MAD quenched and r²SCAN relaxed. They are from PBE0 with 1/ε∞ of exact exchange, in one snapshot of PET-MAD's zero-point and 300 K vibrations. The sheet is cut from the 2H crystal, as r²SCAN+rVV10 relaxes that. Its edges are the free sheet's in HSE06, each moved as spin–orbit coupling moves r²SCAN's. The code is our DFT code, but for the crystal, the spin–orbit shifts and the glass's ε∞, which are VASP's.", "check_against_measurements": {"summary": "This method failed its check, against 20 barriers for holes by photoemission on MoS₂ and WS₂ of one or more layers. A change of insulator was 1.31 eV off (root mean square), where 0.5 was allowed and predicting no change gives 1.28. The values were 1.0 eV off, and the worst, one each of TiO₂ and ZnO, 2.5 eV. Three changes of channel on silica were 0.95 eV off, against 0.57. Six conduction edges by internal photoemission were from 0.4 eV too low to 1.4 eV too high. These figures are from before hydrogen was tethered to the anions in the melt. The channel's gap, which the barrier for electrons subtracts, is unchecked, as are the density, the permittivity and the bonds.", "properties": {}}, "caveats": ["The barriers rest on the dipoles of the film's faces, which the potential and the assumed amount of hydrogen set, and the standard errors leave that out. The potential feels no long-range field, and nothing keeps a film unpolarised. So a stack's barriers are for the film's middle, between faces whose own can differ by 2 eV. An insulator that is grown on a sheet may meet it quite differently, and its screening of the sheet's gap isn't included.", "A stack has a gap if r²SCAN gives it over 0.3 eV at its one k-point. The others are averaged in, and the mean is unsound if they are the majority.", "By our own rule, a cell is partly crystallised if its cations' strongest Bragg peak is over half a perfect crystal's. Glassy ones have 0.15 to 0.4 of it, and some lie between.", "The hybrid's gaps of these glasses can miss those of real films by about 2 eV either way. Silica's is 9.9 eV against a measured 8.9 (Afanas'ev and Stesmans, 2000).", "The quick quench leaves defects in some films, such as molecules of water, or silicon with under four anions."], "this_stack": {"electron_barrier_ev": 0.816, "hole_barrier_ev": 2.718, "r2scan_gap_at_one_k_point_ev": 1.409}, "mean_of_all_stacks": {"electron_barrier_ev": 0.868, "hole_barrier_ev": 2.665, "percent_with_a_gap": 100.0}, "partly_crystallised": false, "strongest_bragg_peak_of_the_cations": 0.348, "closest_pair_across_without_hydrogen": {"atoms": "Se–O", "angstrom": 2.86}, "hydrogens_on_no_anion": 0, "oxygens_with_two_or_more_hydrogens": 0, "quench_ps": 13.8, "structure_from_learned_potential": {"lattice_angstrom": [[11.46, 0.0, 0.0], [-5.73, 9.924, 0.0], [0.0, 0.0, 24.207]], "sites_fractional": [["Mo", 0.1915, 0.6952, 0.0657], ["Se", 0.8583, 0.3613, 0.9954], ["Se", 0.8551, 0.3598, 0.1327], ["Mo", 0.3561, 0.0268, 0.0645], ["Se", 0.0258, 0.6932, 0.9969], ["Se", 0.0223, 0.6933, 0.1329], ["Mo", 0.1896, 0.1936, 0.0649], ["Se", 0.8573, 0.8611, 0.9957], ["Se", 0.8577, 0.8603, 0.1314], ["Mo", 0.3574, 0.5262, 0.0652], ["Se", 0.0238, 0.1945, 0.9961], ["Se", 0.022, 0.1931, 0.1331], ["Mo", 0.5229, 0.861, 0.0639], ["Se", 0.192, 0.5287, 0.9987], ["Se", 0.19, 0.5265, 0.1336], ["Mo", 0.5222, 0.3598, 0.0641], ["Se", 0.1901, 0.0277, 0.996], ["Se", 0.1891, 0.0263, 0.1331], ["Mo", 0.6902, 0.6942, 0.0637], ["Se", 0.3555, 0.3598, 0.9961], ["Se", 0.3567, 0.3596, 0.1334], ["Mo", 0.8569, 0.0277, 0.064], ["Se", 0.5224, 0.6928, 0.9959], ["Se", 0.524, 0.6952, 0.1319], ["Mo", 0.6899, 0.1953, 0.0632], ["Se", 0.3556, 0.8601, 0.9959], ["Se", 0.3586, 0.8622, 0.1333], ["Mo", 0.8569, 0.5263, 0.064], ["Se", 0.5216, 0.1935, 0.9955], ["Se", 0.5236, 0.1939, 0.1322], ["Mo", 0.0243, 0.8605, 0.064], ["Se", 0.69, 0.5267, 0.9955], ["Se", 0.69, 0.5278, 0.1315], ["Mo", 0.0227, 0.3599, 0.065], ["Se", 0.6901, 0.0273, 0.9953], ["Se", 0.6895, 0.03, 0.1308], ["O", 0.4661, 0.2496, 0.3344], ["O", 0.7859, 0.3763, 0.6803], ["O", 0.9083, 0.2098, 0.7921], ["Hf", 0.6876, 0.7102, 0.621], ["O", 0.6051, 0.0653, 0.6074], ["Hf", 0.5848, 0.2911, 0.7125], ["O", 0.5288, 0.8576, 0.4842], ["O", 0.5874, 0.5025, 0.3598], ["O", 0.9843, 0.2569, 0.3631], ["Hf", 0.2879, 0.2363, 0.7634], ["O", 0.7109, 0.0096, 0.4081], ["O", 0.498, 0.2141, 0.6377], ["O", 0.3413, 0.5741, 0.4973], ["O", 0.3221, 0.9566, 0.6036], ["O", 0.0975, 0.9772, 0.6004], ["O", 0.207, 0.7747, 0.4848], ["Hf", 0.0464, 0.959, 0.2979], ["O", 0.1723, 0.7423, 0.3263], ["Ti", 0.826, 0.4084, 0.4231], ["Ti", 0.4212, 0.1791, 0.4768], ["Hf", 0.8573, 0.06, 0.3426], ["Ti", 0.3049, 0.7054, 0.3294], ["Hf", 0.8373, 0.6814, 0.5023], ["O", 0.3454, 0.7455, 0.5673], ["Ti", 0.3508, 0.5793, 0.5802], ["O", 0.0423, 0.781, 0.7779], ["O", 0.86, 0.719, 0.6555], ["Ti", 0.8419, 0.2855, 0.7287], ["O", 0.024, 0.5065, 0.4142], ["O", 0.6078, 0.921, 0.7793], ["Ti", 0.7373, 0.0128, 0.6242], ["Ti", 0.1118, 0.4196, 0.3812], ["O", 0.9039, 0.9214, 0.7469], ["O", 0.7671, 0.4931, 0.4651], ["O", 0.918, 0.0192, 0.4673], ["Hf", 0.7204, 0.8918, 0.473], ["O", 0.3043, 0.1892, 0.4132], ["O", 0.2112, 0.0521, 0.8048], ["O", 0.7175, 0.6184, 0.7809], ["O", 0.9773, 0.6814, 0.5559], ["O", 0.6229, 0.4649, 0.6617], ["Ti", 0.6546, 0.3826, 0.3253], ["O", 0.3798, 0.1152, 0.7226], ["O", 0.0687, 0.4443, 0.8791], ["Hf", 0.1227, 0.5404, 0.6967], ["O", 0.6781, 0.2174, 0.7587], ["O", 0.2718, 0.0406, 0.5033], ["O", 0.4888, 0.1121, 0.4279], ["O", 0.7115, 0.8886, 0.2235], ["O", 0.7928, 0.266, 0.4665], ["O", 0.9245, 0.77, 0.3074], ["Hf", 0.7178, 0.2153, 0.5422], ["O", 0.2448, 0.0377, 0.2956], ["Hf", 0.1551, 0.8606, 0.5506], ["O", 0.3041, 0.7039, 0.4056], ["O", 0.199, 0.5173, 0.3212], ["O", 0.6791, 0.3861, 0.2522], ["O", 0.2615, 0.536, 0.6458], ["Hf", 0.1196, 0.7323, 0.4069], ["O", 0.0507, 0.3409, 0.6952], ["O", 0.33, 0.8677, 0.7955], ["O", 0.7292, 0.8258, 0.3354], ["O", 0.3175, 0.2487, 0.6086], ["O", 0.5954, 0.6043, 0.253], ["O", 0.0161, 0.0199, 0.37], ["O", 0.7104, 0.0834, 0.3112], ["Hf", 0.1074, 0.0353, 0.4442], ["O", 0.4939, 0.5564, 0.5908], ["Ti", 0.2705, 0.3633, 0.4947], ["O", 0.2001, 0.309, 0.8098], ["O", 0.5935, 0.842, 0.6137], ["O", 0.7127, 0.56, 0.567], ["Hf", 0.3907, 0.3642, 0.3653], ["O", 0.3208, 0.3775, 0.2943], ["Hf", 0.5179, 0.3732, 0.5884], ["Hf", 0.9678, 0.0318, 0.5544], ["O", 0.2246, 0.5887, 0.7671], ["Hf", 0.7993, 0.0162, 0.7706], ["O", 0.4975, 0.3521, 0.77], ["Ti", 0.3036, 0.0934, 0.6484], ["Ti", 0.6163, 0.7673, 0.2753], ["O", 0.4666, 0.6351, 0.7934], ["O", 0.1718, 0.9154, 0.6904], ["Ti", 0.6157, 0.08, 0.3716], ["Ti", 0.3566, 0.7375, 0.4834], ["O", 0.4239, 0.3569, 0.5006], ["Hf", 0.9961, 0.9109, 0.6773], ["O", 0.0346, 0.6185, 0.6554], ["Ti", 0.4447, 0.8893, 0.6185], ["O", 0.7009, 0.2738, 0.368], ["O", 0.9426, 0.7199, 0.4221], ["O", 0.9439, 0.0436, 0.2713], ["O", 0.3944, 0.8179, 0.6851], ["O", 0.8285, 0.3819, 0.5762], ["O", 0.2275, 0.3974, 0.5644], ["Hf", 0.8683, 0.7719, 0.8104], ["Hf", 0.0886, 0.394, 0.8056], ["O", 0.342, 0.3949, 0.7082], ["O", 0.0204, 0.8888, 0.5029], ["Hf", 0.1852, 0.3099, 0.6474], ["O", 0.1626, 0.1374, 0.6935], ["Hf", 0.7868, 0.6812, 0.3673], ["Ti", 0.3464, 0.0595, 0.3559], ["O", 0.7262, 0.7333, 0.4398], ["O", 0.0228, 0.1799, 0.6048], ["O", 0.8485, 0.929, 0.6299], ["O", 0.9667, 0.4524, 0.7598], ["O", 0.5562, 0.2457, 0.5325], ["O", 0.6031, 0.6973, 0.6923], ["O", 0.1924, 0.9341, 0.3987], ["Ti", 0.2422, 0.9429, 0.7644], ["Hf", 0.8512, 0.5387, 0.6247], ["O", 0.8908, 0.7176, 0.8842], ["Hf", 0.4233, 0.7728, 0.7646], ["O", 0.8163, 0.9121, 0.842], ["O", 0.8137, 0.5168, 0.3541], ["O", 0.4508, 0.7486, 0.2859], ["O", 0.141, 0.1855, 0.5006], ["O", 0.7733, 0.81, 0.5401], ["O", 0.2507, 0.3957, 0.415], ["O", 0.7916, 0.0979, 0.6937], ["O", 0.4421, 0.9725, 0.3419], ["Hf", 0.5331, 0.5484, 0.7451], ["O", 0.7914, 0.0656, 0.5487], ["H", 0.2685, 0.4222, 0.289], ["H", 0.8043, 0.9587, 0.2338], ["H", 0.5095, 0.5236, 0.2598], ["H", 0.6892, 0.4598, 0.2293], ["H", 0.0328, 0.6929, 0.7723], ["H", 0.1207, 0.4557, 0.9119], ["H", 0.9677, 0.7233, 0.9024], ["H", 0.7661, 0.8953, 0.8756]]}, "structure_after_r2scan": {"lattice_angstrom": [[11.46, 0.0, 0.0], [-5.73, 9.924, 0.0], [0.0, 0.0, 24.207]], "sites_fractional": [["Mo", 0.2276, 0.7296, 0.0671], ["Se", 0.8929, 0.3961, 0.998], ["Se", 0.8926, 0.3952, 0.1354], ["Mo", 0.3934, 0.0619, 0.0667], ["Se", 0.061, 0.7291, 0.9984], ["Se", 0.0606, 0.7294, 0.1356], ["Mo", 0.2264, 0.2289, 0.0668], ["Se", 0.8931, 0.8957, 0.9981], ["Se", 0.8949, 0.896, 0.1358], ["Mo", 0.3938, 0.561, 0.0664], ["Se", 0.0594, 0.2283, 0.998], ["Se", 0.0601, 0.2293, 0.1358], ["Mo", 0.5603, 0.8953, 0.0669], ["Se", 0.2276, 0.5626, 0.999], ["Se", 0.2273, 0.5617, 0.1354], ["Mo", 0.5601, 0.3953, 0.0669], ["Se", 0.2266, 0.0622, 0.9981], ["Se", 0.2263, 0.062, 0.1356], ["Mo", 0.7272, 0.7294, 0.0672], ["Se", 0.3936, 0.3945, 0.9979], ["Se", 0.3936, 0.3952, 0.1357], ["Mo", 0.8938, 0.0624, 0.0671], ["Se", 0.5613, 0.7291, 0.9979], ["Se", 0.5582, 0.7267, 0.135], ["Mo", 0.7263, 0.2298, 0.0661], ["Se", 0.3939, 0.8956, 0.9981], ["Se", 0.3946, 0.8961, 0.1358], ["Mo", 0.8937, 0.5624, 0.0669], ["Se", 0.5593, 0.229, 0.9977], ["Se", 0.5594, 0.228, 0.1352], ["Mo", 0.06, 0.8957, 0.0666], ["Se", 0.7268, 0.5627, 0.9984], ["Se", 0.727, 0.5626, 0.1356], ["Mo", 0.0593, 0.3951, 0.0669], ["Se", 0.7273, 0.0622, 0.9981], ["Se", 0.7268, 0.065, 0.1344], ["O", 0.454, 0.2317, 0.3327], ["O", 0.7728, 0.3805, 0.6804], ["O", 0.8939, 0.2041, 0.7903], ["Hf", 0.6745, 0.6976, 0.6212], ["O", 0.608, 0.0579, 0.601], ["Hf", 0.5687, 0.282, 0.7119], ["O", 0.5097, 0.8158, 0.4755], ["O", 0.5635, 0.479, 0.3592], ["O", 0.9751, 0.2665, 0.3723], ["Hf", 0.2681, 0.2209, 0.7632], ["O", 0.7025, 0.0233, 0.422], ["O", 0.4911, 0.2016, 0.6363], ["O", 0.3009, 0.5423, 0.4967], ["O", 0.3191, 0.946, 0.5994], ["O", 0.0819, 0.9567, 0.6003], ["O", 0.1946, 0.7603, 0.4826], ["Hf", 0.0443, 0.9731, 0.2921], ["O", 0.163, 0.7316, 0.3246], ["Ti", 0.8203, 0.3987, 0.4198], ["Ti", 0.4137, 0.1692, 0.4772], ["Hf", 0.8732, 0.062, 0.3645], ["Ti", 0.2947, 0.693, 0.3276], ["Hf", 0.8241, 0.6658, 0.499], ["O", 0.3416, 0.7308, 0.5646], ["Ti", 0.3311, 0.5582, 0.5786], ["O", 0.0098, 0.7791, 0.7602], ["O", 0.845, 0.6998, 0.6554], ["Ti", 0.8307, 0.2817, 0.725], ["O", 0.0146, 0.5056, 0.4118], ["O", 0.5898, 0.916, 0.7755], ["Ti", 0.7469, 0.0117, 0.6206], ["Ti", 0.1153, 0.4266, 0.3831], ["O", 0.8843, 0.9151, 0.7454], ["O", 0.7564, 0.4791, 0.4622], ["O", 0.9035, 0.9897, 0.444], ["Hf", 0.7084, 0.8741, 0.4704], ["O", 0.3012, 0.1802, 0.4158], ["O", 0.1916, 0.0339, 0.8018], ["O", 0.7018, 0.607, 0.7784], ["O", 0.9672, 0.6672, 0.5525], ["O", 0.5825, 0.4491, 0.6652], ["Ti", 0.6416, 0.3718, 0.3255], ["O", 0.3672, 0.1039, 0.721], ["O", 0.0625, 0.4388, 0.8804], ["Hf", 0.112, 0.5273, 0.6952], ["O", 0.6665, 0.2088, 0.7552], ["O", 0.2627, 0.0289, 0.5036], ["O", 0.4884, 0.107, 0.4306], ["O", 0.7215, 0.9133, 0.2291], ["O", 0.8014, 0.2691, 0.4665], ["O", 0.925, 0.7918, 0.3136], ["Hf", 0.7101, 0.2084, 0.5386], ["O", 0.2368, 0.0202, 0.2928], ["Hf", 0.1467, 0.8489, 0.5495], ["O", 0.2819, 0.6729, 0.4032], ["O", 0.1954, 0.5058, 0.3188], ["O", 0.6657, 0.3844, 0.2522], ["O", 0.2484, 0.5183, 0.6448], ["Hf", 0.1047, 0.7218, 0.4039], ["O", 0.0274, 0.3273, 0.689], ["O", 0.3071, 0.8441, 0.789], ["O", 0.7357, 0.8495, 0.3573], ["O", 0.3021, 0.2292, 0.6092], ["O", 0.6497, 0.6713, 0.2868], ["O", 0.0572, 0.0551, 0.3651], ["O", 0.6942, 0.0328, 0.3198], ["Hf", 0.1034, 0.0205, 0.4412], ["O", 0.4815, 0.5476, 0.5869], ["Ti", 0.2497, 0.3413, 0.4944], ["O", 0.1779, 0.2919, 0.809], ["O", 0.5943, 0.8378, 0.6098], ["O", 0.7016, 0.5445, 0.5682], ["Hf", 0.3686, 0.341, 0.3616], ["O", 0.2774, 0.3227, 0.2922], ["Hf", 0.5037, 0.3613, 0.5889], ["Hf", 0.9582, 0.0103, 0.5527], ["O", 0.2148, 0.5709, 0.7648], ["Hf", 0.7826, 0.0108, 0.7685], ["O", 0.4771, 0.3367, 0.7705], ["Ti", 0.2962, 0.0768, 0.6458], ["Ti", 0.6392, 0.8373, 0.2923], ["O", 0.458, 0.6262, 0.7915], ["O", 0.1693, 0.9047, 0.6853], ["Ti", 0.6086, 0.0702, 0.3749], ["Ti", 0.335, 0.7123, 0.4811], ["O", 0.4036, 0.3399, 0.5048], ["Hf", 0.9846, 0.8927, 0.68], ["O", 0.0364, 0.616, 0.6517], ["Ti", 0.4482, 0.8791, 0.614], ["O", 0.698, 0.2643, 0.3652], ["O", 0.9304, 0.7139, 0.4198], ["O", 0.9337, 0.0588, 0.2822], ["O", 0.3922, 0.8062, 0.6797], ["O", 0.8241, 0.3662, 0.5772], ["O", 0.2071, 0.3714, 0.5652], ["Hf", 0.8465, 0.765, 0.8084], ["Hf", 0.0745, 0.3849, 0.8069], ["O", 0.3157, 0.3749, 0.7081], ["O", 0.0107, 0.8779, 0.5017], ["Hf", 0.1627, 0.2868, 0.6474], ["O", 0.1403, 0.1169, 0.6936], ["Hf", 0.7662, 0.6758, 0.3633], ["Ti", 0.3365, 0.046, 0.3532], ["O", 0.7018, 0.7016, 0.4414], ["O", 0.992, 0.1504, 0.6061], ["O", 0.8355, 0.9087, 0.6314], ["O", 0.9582, 0.4453, 0.7572], ["O", 0.5528, 0.2434, 0.532], ["O", 0.5837, 0.686, 0.6904], ["O", 0.191, 0.9238, 0.3997], ["Ti", 0.2295, 0.9313, 0.76], ["Hf", 0.8545, 0.5349, 0.6203], ["O", 0.901, 0.7193, 0.8758], ["Hf", 0.4134, 0.7593, 0.76], ["O", 0.7771, 0.8911, 0.8392], ["O", 0.7987, 0.5129, 0.3499], ["O", 0.4557, 0.7583, 0.292], ["O", 0.1134, 0.1607, 0.4996], ["O", 0.7726, 0.8019, 0.5377], ["O", 0.2424, 0.3802, 0.4143], ["O", 0.779, 0.0902, 0.6908], ["O", 0.4348, 0.9624, 0.3443], ["Hf", 0.5178, 0.5329, 0.7424], ["O", 0.7855, 0.0391, 0.5396], ["H", 0.2243, 0.3652, 0.2843], ["H", 0.8142, 0.993, 0.2421], ["H", 0.5676, 0.591, 0.2751], ["H", 0.753, 0.4451, 0.2351], ["H", 0.9936, 0.6891, 0.752], ["H", 0.1203, 0.4666, 0.9122], ["H", 0.9583, 0.7069, 0.9017], ["H", 0.7068, 0.8634, 0.8661]]}, "definitions": "The barrier for holes is the channel's valence edge less the insulator's, and that for electrons is the insulator's conduction edge less the channel's. By our own rule, the glass's valence edge passes over one filled level for every 20 anions, which in oxides usually puts it 0.2 to 0.7 eV under the highest, and with nitrogen can put it further. Its conduction edge passes over up to as many empty levels that are spread over fewer than ten atoms.", "run_times": ["r²SCAN and HSE06 on the channel in our DFT code, 2 runs (3 to 12 atoms): 10 to 58 s each on 16 vCPUs (AMD EPYC).", "melt, quench and vibrations of the glass with PET-MAD, 6 runs (105 atoms): 1,919 to 3,175 s each on 4 vCPUs (AMD EPYC).", "r²SCAN relaxation of the glass in our DFT code, 6 runs (105 atoms): 136 to 359 s each on 16 vCPUs (AMD EPYC).", "levels of the glass in our DFT code, once with HSE06 and twice with dielectric-dependent PBE0, 6 runs (105 atoms): 445 to 846 s each on 16 vCPUs (AMD EPYC, Intel Xeon).", "melt and quench of the film with PET-MAD, 16 runs (132 atoms): 1,866 to 3,560 s each on 4 vCPUs (AMD EPYC).", "relaxation of the sheet on the film with PET-MAD and D3, 16 runs (168 atoms): 516 to 724 s each on 4 vCPUs (AMD EPYC).", "r²SCAN+rVV10 relaxation of the stack in our DFT code, 16 runs (168 atoms): 108 to 250 s each on 16 vCPUs (AMD EPYC, Intel Xeon)."]}